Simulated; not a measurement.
{"formula": "Hf2Al4C5", "space_group": "R-3m", "property": "band gap", "method": {"name": "HSE06, without phonons or spin–orbit coupling, but for the values that name the coupling", "program": "dft", "known_error": "In our tests HSE06 closed several narrow gaps, of up to 0.3 eV, and an optical one of 0.75 eV. A zero can also be false where the real crystal has a lower symmetry."}, "structure": {"cell": {"a": 3.32, "c": 40.822}, "sites": [["Hf", "6c", 0, 0, 0.366], ["Al", "6c", 0, 0, 0.0887], ["Al", "6c", 0, 0, 0.1892], ["C", "3a", 0, 0, 0], ["C", "6c", 0, 0, 0.136], ["C", "6c", 0, 0, 0.2671]], "relaxed_in": "r²SCAN", "starting_structure": "a calculated one from the Materials Project"}, "values": {"band_gap_eV": 0.0, "band_gap_with_spin_orbit_eV": 0.0}, "ground_state": {"method": "r²SCAN", "program": "dft", "energy_above_hull_meV_per_atom": 19, "band_gap_eV": 0.0, "band_gap_with_spin_orbit_eV": 0.0, "magnetic_order": "none"}, "notes_on_the_results": {"notes": ["The valence and conduction bands overlap, by at least 0.51 eV.", "When HSE06 is made self-consistent with spin–orbit coupling, any gap is still under 0.05 eV."]}, "run_times": {"this_property": ["HSE06 single point with band energies (11 atoms, 128 k-points, bands at 1 k-point): 32 s on 16 vCPUs (AMD EPYC).", "HSE06+SOC single point (11 atoms, 128 k-points): 1.9 min on 16 vCPUs (AMD EPYC).", "Together these used 39 vCPU-minutes."]}}